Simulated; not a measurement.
{"formula": "Li6H4O", "space_group": "Cmcm", "property": "electric field gradients and quadrupole couplings", "method": {"name": "r²SCAN", "program": "dft", "known_error": "In our tests on 74 crystals, 83 quadrupole couplings of various elements lay typically 10% from the measured ones, and within 25% four times in five, though small ones can be far off."}, "notes": ["The gradients are for atoms at rest. Vzz is the tensor's principal value of largest size. A coupling is the size of eQVzz/h, for the isotope's tabulated quadrupole moment Q (Stone, IAEA, INDC(NDS)-0833, 2021). A site's number counts its element's sites in the structure's order.", "Our tests had no ²H. Where water or a CH₃, NH₃ or NH₄ group turns, a measured coupling is an average, and can be far smaller.", "The remaining notes are on the crystal's structure and ground state.", "The gap in r²SCAN is typically 20 to 30% too narrow, by our tests."], "values": {"sites": {"Li1": {"Vzz_1e21_V_per_m2": -0.02, "asymmetry": 0.57, "Vzz_axis": "at 58° to the line to its nearest atom, an H", "isotope": "7Li", "quadrupole_coupling_size_MHz": 0.02, "highest_NQR_line_MHz": 0.01}, "Li2": {"Vzz_1e21_V_per_m2": 0.23, "asymmetry": 0.6, "Vzz_axis": "along c", "isotope": "7Li", "quadrupole_coupling_size_MHz": 0.218, "highest_NQR_line_MHz": 0.115}, "Li3": {"Vzz_1e21_V_per_m2": 0.04, "asymmetry": 0.16, "Vzz_axis": "towards a neighbouring H", "isotope": "7Li", "quadrupole_coupling_size_MHz": 0.038, "highest_NQR_line_MHz": 0.019}, "Li4": {"Vzz_1e21_V_per_m2": 0.28, "asymmetry": 0.27, "Vzz_axis": "at 28° to the line to its nearest atom, an H", "isotope": "7Li", "quadrupole_coupling_size_MHz": 0.273, "highest_NQR_line_MHz": 0.138}, "O": {"Vzz_1e21_V_per_m2": -3.75, "asymmetry": 0.69, "isotope": "17O", "quadrupole_coupling_size_MHz": 2.32, "highest_NQR_line_MHz": 0.645}, "H1": {"Vzz_1e21_V_per_m2": 0.081, "asymmetry": 0.22, "isotope": "2H", "quadrupole_coupling_size_MHz": 0.0056, "highest_NQR_line_MHz": 0.0045}, "H2": {"Vzz_1e21_V_per_m2": 0.072, "asymmetry": 0.06, "isotope": "2H", "quadrupole_coupling_size_MHz": 0.005, "highest_NQR_line_MHz": 0.0038}}}, "structure": {"cell": {"a": 2.818, "b": 9.38, "c": 13.67}, "sites": [["Li", "4a", 0, 0, 0], ["Li", "4c", 0, 0.2062, 0.25], ["Li", "8f", 0, 0.2739, 0.5909], ["Li", "8f", 0, 0.4337, 0.1704], ["O", "4c", 0, 0.8365, 0.25], ["H", "8f", 0, 0.0944, 0.132], ["H", "8f", 0, 0.3622, 0.0429]], "relaxed_in": "r²SCAN", "starting_structure": "a calculated one from the Alexandria database"}, "ground_state": {"method": "r²SCAN", "program": "dft", "energy_above_hull_meV_per_atom": 55, "magnetic_order": "none"}, "run_times": {"this_property": ["r²SCAN single point with electric field gradients (22 atoms, 216 k-points): 13 s on 4 vCPUs (Intel Xeon)."]}}